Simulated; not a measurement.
{"formula": "Hg2TcF5", "space_group": "C2/m", "property": "relaxed structure and formation energy", "method": {"name": "r²SCAN+rVV10", "program": "our DFT code", "known_error": "On layered crystals in our tests, it missed measured formation enthalpies by 0.08 eV per atom and volumes by 1.9% on average; but in 131 F-rich crystals, r²SCAN+rVV10, mostly without a U, made every volume smaller than the measured one, by 6% on average. Its competing phases and elements may have used any of our builds. Put on one zero, their energies agreed within 0.13 meV per atom in nine of ten, but about one magnetic run in fifty ended in another state."}, "notes": ["The values with spin–orbit coupling rest on a further run, with no atom moved and the spins started along c. All the others leave it out. In our tests on six compounds, our DFT code and VASP differed by 0.01 eV per atom on average in the coupling's effect on the formation energy.", "The hull is built from a list of measured and predicted phases of these elements, in the same method. Most of those were relaxed by a learned potential and then loosely by DFT, which in a few left the potential's cell as it was.", "In our tests the cohesive energies of 22 transition metals missed by 0.4 eV per atom on average, and a compound carries its elements' errors in proportion.", "The density takes Tc's mass number as 98.", "The states at the Fermi level are averaged over about 0.1 eV.", "A label such as F1 counts that element's sites, in the structure's order.", "The formation energy is relative to solid Hg, hcp Tc and F₂ molecules.", "Our list of phases has no other structure of this formula, so none was compared.", "Technetium has no stable isotope, so this crystal is radioactive.", "Without a U, r²SCAN+rVV10 can turn an insulating oxide or halide with moments into a metal.", "r²SCAN+rVV10 can give a metal moments that are too large, or that the real one lacks, and can choose the wrong order."], "caution": "Some of these results are doubtful; see the notes after them.", "values": {"formation_energy_eV_per_atom": -1.778, "energy_above_hull_meV_per_atom": 60, "cohesive_energy_eV_per_atom": 3.35, "band_gap_eV": 0.0, "states_at_fermi_level_per_eV_per_atom": 0.11, "unenhanced_sommerfeld_coefficient_mJ_per_K2_per_mol_of_atoms": 0.26, "density_g_per_cm3": 7.09, "volume_Å3_per_atom": 17.38, "magnetic_order": "ferromagnetic", "kind_of_order_is_decided_in_this_method": false, "net_moment_μB_per_formula_unit": 3.21, "formation_energy_with_spin_orbit_eV_per_atom": -1.768, "band_gap_with_spin_orbit_eV": 0.0, "states_at_fermi_level_with_spin_orbit_per_eV_per_atom": 0.11, "dimensions_of_bonding": 3, "is_polar": false, "nearest_neighbours_Å": {"Tc–F": 1.91, "Hg–F": 2.54}, "neighbours": {"Hg": "4 F (2 at 2.54 and 2 at 3.01 Å) and 2 Hg at 2.67 Å [HgF₄, all to one side, with angles of 58, 63, 112 and 170°; 2 more F at 3.51 Å]", "Tc": "6 F (2 at 1.91, 2 at 1.95 and 2 at 2.08 Å) [TcF₆ octahedron, angles 87 to 93°]", "F1": "2 Tc at 2.08 Å (180° apart)", "F2": "1 Tc at 1.91 Å and 2 Hg at 3.01 Å", "F3": "1 Tc at 1.95 Å and 2 Hg at 2.54 Å"}, "shortest_distances_of_other_pairs_Å": {"Hg–Tc": 3.71}, "lowest_mixture_of_other_formulas": [{"formula": "TcF4", "space_group": "Fdd2", "share_of_atoms": 0.625, "formation_energy_eV_per_atom": -2.39, "structure_is_from": "our own calculations"}, {"formula": "HgF", "space_group": "I4/mmm", "share_of_atoms": 0.25, "formation_energy_eV_per_atom": -1.377, "structure_is_from": "the Materials Project"}, {"formula": "Hg", "share_of_atoms": 0.125}], "energy_above_that_mixture_meV_per_atom": 60}, "structure": {"cell": {"a": 4.169, "b": 12.033, "c": 5.848, "beta": 108.57}, "sites": [["Hg", "4g", 0, 0.3195, 0], ["Tc", "2c", 0, 0, 0.5], ["F", "2d", 0, 0.5, 0.5], ["F", "4h", 0, 0.1589, 0.5], ["F", "4i", 0.1848, 0, 0.8506]], "relaxed_in": "r²SCAN+rVV10", "before_relaxation": {"source": "a calculated one from the Alexandria database", "space_group": "Cm", "cell": {"a": 5.235, "b": 11.325, "c": 6.204, "beta": 112.32}, "sites": [["Hg", "4b", 0, 0.2181, 0], ["Tc", "2a", 0.4544, 0, 0.5158], ["F", "2a", 0.1143, 0, 0.5562], ["F", "2a", 0.278, 0, 0.1763], ["F", "2a", 0.6992, 0, 0.8437], ["F", "4b", 0.495, 0.1698, 0.5094]]}}, "notes_on_the_results": {"notes": ["DFT reaches this structure both by itself and after a learned potential has taken the relaxation's first steps. No distortion of lower symmetry was looked for, except any that an order of spins or orbitals brings, so the crystal may be unstable against one.", "The crystal's relaxation began in space group Cm with 8 atoms in the primitive cell, and ended within 0.03 Å of the higher symmetry of space group C2/m.", "Through its 4 F, Hg shares edges with 1 Hg and 2 Tc, and corners with 2 Hg (Hg–F–Hg 170°). Through its 6 F, Tc shares edges with 4 Hg, and corners with 2 Tc (Tc–F–Tc 180°).", "The crystal's strongest bonds, judged by their lengths, formed chains before its relaxation, and now form a three-dimensional network. A bond that joins them, Tc–F, has shortened from 3.37 to 2.08 Å.", "The magnetic order is undecided, since the lowest states are too close to rank with confidence."]}, "run_times": {"relaxation_and_ground_state": ["The learned potential PET-MAD, first guess at the structure, which DFT may not use (8 atoms): 11 s on 4 vCPUs (AMD EPYC).", "Our DFT code, r²SCAN+rVV10 single point, 3 runs (8 atoms): from 11 s (192 k-points, light settings) to 31 s (60 k-points, spin-polarised) on 4 vCPUs (Intel Xeon), summing to 69 s.", "Our DFT code, r²SCAN+rVV10 single point, 11 runs (spin-polarised, light settings): from 4 s (8 atoms, 192 k-points) to 32 s (16 atoms, 96 k-points) on 16 vCPUs, summing to 2.7 min.", "Our DFT code, r²SCAN+rVV10 relaxation, 8 runs (spin-polarised): from 10 s (8 atoms, 90 k-points, 10 steps) to 2.0 min (8 atoms, 648 k-points, 8 steps) on 16 vCPUs, summing to 7.8 min.", "Our DFT code, r²SCAN+rVV10 single point with band energies (8 atoms, 648 k-points, bands at 438 k-points, spin-polarised): 24 s on 16 vCPUs (AMD EPYC).", "Our DFT code, r²SCAN+rVV10 single point with density of states (8 atoms, 160 k-points, 1,280-point k-mesh for the density of states, spin-polarised): 20 s on 16 vCPUs (Intel Xeon).", "Our DFT code, r²SCAN+rVV10+SOC single point with density of states (8 atoms, 160 k-points, 1,280-point k-mesh for the density of states): 22 s on 16 vCPUs (AMD EPYC).", "Together these used 3.2 vCPU-hours."]}}